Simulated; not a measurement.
{"formula": "CdCoGe2O6", "space_group": "C2/c", "property": "altermagnetism and spin splitting", "method": {"name": "r²SCAN+U (U = 2.3 eV on Co)", "program": "dft", "known_error": "Its classing of a given order agreed with a second analysis for all 137 antiferromagnets in our tests, so it is as sure as the calculated order and structure."}, "notes": ["The remaining notes are on the crystal's structure and ground state.", "In our tests on oxides, the gap in r²SCAN with a U missed measured ones by 0.5 eV on average, and was about as often too wide as too narrow.", "r²SCAN+U can choose the wrong magnetic order, or give one to a crystal that really has none."], "structure": {"cell": {"a": 9.976, "b": 9.165, "c": 5.359, "beta": 103.3}, "sites": [["Cd", "4e", 0, 0.2133, 0.25], ["Co", "4e", 0, 0.5924, 0.25], ["Ge", "8f", 0.2077, 0.0939, 0.784], ["O", "8f", 0.1136, 0.4144, 0.1316], ["O", "8f", 0.1282, 0.2501, 0.6448], ["O", "8f", 0.1426, 0.0506, 0.0607]], "relaxed_in": "r²SCAN+U (U = 2.3 eV on Co)", "starting_structure": "a calculated one from the Alexandria database"}, "values": {"is_altermagnet": false, "largest_spin_moment_within_a_sphere_μB": 2.63}, "ground_state": {"method": "r²SCAN+U", "program": "dft", "energy_above_hull_meV_per_atom": 4, "magnetic_order": "antiferromagnetic"}, "notes_on_the_results": {"notes": ["In the calculated order, spins are parallel out to 5.36 Å, and opposed in all of the Co–Co pairs at 5.85 Å and in all at 6.77 Å. The real crystal's pattern can be another.", "It isn't an altermagnet, since a translation takes one spin's atoms to the other's, which makes the two spins' bands the same at every k-point. None of the orders that were searched is one."]}}